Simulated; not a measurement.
{"formula": "USn2Cl8", "space_group": "C2/m", "property": "a calculation that gave no result", "of": {"calculation": "an absorption spectrum", "settings": {"gap": "HSE06", "wavelength": 589, "thickness": 500}}, "method": {"name": "an absorption spectrum, for the crystal as relaxed in r²SCAN+rVV10", "program": "dft"}, "notes": ["The remaining notes are on the crystal's structure and ground state.", "A partly filled 5f shell has several states in r²SCAN, and a calculation can end in one that is up to 0.1 eV per atom above the lowest, with another gap and another ranking of the magnetic orders. In our tests against measurement, r²SCAN bound uranium's fluorides and chlorides too strongly, by 0.06 to 0.24 eV per atom, and most at its highest valences.", "The ground state's moments on uranium are the spins alone, without the orbital moments that spin–orbit coupling brings. The real moments on uranium, and their order, may be quite different, or they may vanish.", "With moments on an open 5f shell, the gap in r²SCAN+rVV10 was typically one to two thirds of HSE06's in our tests, both without spin–orbit coupling, which may narrow them.", "With spin–orbit coupling a gap in r²SCAN+rVV10 is usually too narrow, so it needn't be nearer the real one than the gap without.", "r²SCAN+rVV10 can choose the wrong magnetic order, or give one to a crystal that really has none."], "structure": {"cell": {"a": 12.224, "b": 9.285, "c": 6.188, "beta": 108.64}, "sites": [["U", "2a", 0, 0, 0], ["Sn", "4i", 0.3586, 0, 0.7193], ["Cl", "4i", 0.1251, 0, 0.7328], ["Cl", "4i", 0.4062, 0, 0.1574], ["Cl", "8j", 0.1429, 0.1982, 0.2421]], "relaxed_in": "r²SCAN+rVV10", "starting_structure": "a calculated one from the Alexandria database"}, "ground_state": {"method": "r²SCAN+rVV10", "program": "dft", "energy_above_hull_meV_per_atom": 42, "magnetic_order": "antiferromagnetic"}, "notes_on_the_results": {"notes": ["The electrons settled in another state when the spectrum was calculated."]}, "run_times": {"this_calculation": ["r²SCAN+rVV10 single point with independent-particle optics (22 atoms, 63 k-points, 1 k-point for the optics, 59 empty bands, spin-polarised): 37 s on 16 vCPUs (AMD EPYC)."]}}